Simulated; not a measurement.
{"fragment": "TaH3", "formula": "TaH3", "face": "ε-TaN(10-11)", "about": "Part of a network of reactions for the thermal atomic layer deposition of TaN on itself. The slab was cut from the crystal at rev-vdW-DF2's lattice (a = 5.210, c = 2.913 Å), and is 9.2 Å thick, with its lowest 58% of atoms held and N outermost. In rev-vdW-DF2 it had the lowest surface energy of 12 endings with the film's own formula, of 4 low-index faces that aren't polar, each in its smallest cell. In rev-vdW-DF2's tests of this slab with Cl, CO and an adatom, a finer k-mesh than the energies' moved an energy of adsorption by up to 0.02 eV (0.7%), a wider cell (where the site was the same) by 0.006 eV (0.3%), and more held layers by 0.03 eV (1.1%), where the percentages are of those energies' mean size. Vibrations are taken on a rigid slab, so by the reduced mass the stretch of a bond to one of its N, other than H's, can be a quarter or more too low. The film is taken to be this form of the crystal, though it may grow in another, or be amorphous.", "method": "Plane-wave PAW DFT. rev-vdW-DF2 made the structures and vibrations, from starts that learned potentials proposed, and r²SCAN+rVV10, optB88-vdW and RPBE are single points on those structures. optB88-vdW is close kin to rev-vdW-DF2, so their agreement shows little, and RPBE has no dispersion, so it binds large fragments too weakly. A star marks what is adsorbed. Each fragment is alone in its cell on a clean face, where a film that grows is crowded and rough. Energies are electronic, with no zero-point energy unless they say so. The slab is Ta48N48, with its lowest 56 atoms held, in a cell of 1.12 nm² by 25 Å, with a dipole correction. Its k-mesh is 2×2 shifted for structures and 3×3 shifted for energies, which are extrapolated from a Gaussian smearing of 0.2 eV. Each energy had a search for lower electronic states. rev-vdW-DF2's also tested for a magnet, and the other methods have spin only where it found one. Free molecules and solids were relaxed in rev-vdW-DF2 too, in cells and meshes of their own, and each method has one cutoff for them and the slab. Atoms count as bonded within 1.22 times the sum of their covalent radii plus 0.1 Å, and hollows of different stacking aren't told apart. Wavenumbers are with the slab held still, so by the reduced mass the stretch of a bond to one of its atoms is too low, by up to about half where that atom is much the lighter.", "search": "The learned potential PET-MAD relaxed 32 starts, which were made by docking it at random sites. It then tried 16 changes to the lowest. Another learned potential relaxed 96 more starts. DFT relaxed 3 of the proposed structures.", "known_errors": ["Against 9 binding energies of H, O and small molecules on Ru, Rh and Ir, derived from measurements, the mean absolute error was 0.33 eV (29% of the mean size) in rev-vdW-DF2, 0.49 (43%) in r²SCAN+rVV10, 0.33 (29%) in optB88-vdW and 0.29 (25%) in RPBE. In rev-vdW-DF2, all of them were too strong. RPBE's error is mostly that of NH₃ and two alkanes, which it binds too weakly or not at all. In rev-vdW-DF2, 7 differences between them of over 0.2 eV (0.61 on average) were 25% off, and 100% had the right sign. So rev-vdW-DF2 missed our pass mark (0.2 eV and 25%, with differences under 50% off and 85% right in sign). Trends between faces are barely tested. No measured case had a halogen, a precursor or a large ligand, or was on Mo or a compound.", "In all 26 whole reactions that were checked against tabulated enthalpies (of metal halides, carbonyls and RuO₄), all four methods put the way from the gaseous precursor to the film too far uphill, by a mean 1.6 to 1.9 eV a molecule (47% to 57% of the mean size). Their spread doesn't show this error, and how it's shared among the steps is unknown.", "A random 75 early fragments were searched again, about three times as hard and from another seed. In rev-vdW-DF2 that found a state over 0.1 eV lower (3% of a mean formation energy) in 6 of them, by at most 0.8 eV. The larger ones among them had had about 50 to 65 starts on PET-MAD, where later ones have 112."], "first_starts_that_became_something_else_on_PET-MAD": {"TaH2* + H*": 9}, "formation_energy_eV": {"reaction": "Ta(solid) + 1.5 H2(g) → TaH3*", "rev-vdW-DF2": -1.17, "r²SCAN+rVV10": -1.41, "optB88-vdW": -1.23, "RPBE": -0.83, "range": "0.58 eV, 50% of their mean size (0.24 eV without RPBE)", "signs": "agree"}, "in_rev-vdW-DF2": {"bonded": "Ta to 2 N and 4 Ta; H to 1 Ta (×2)", "bonds_to_the_slab_Å": {"Ta1–N(s)": [2.03, 2.08], "Ta1–Ta(s)": [2.81, 2.95, 3.17, 3.22], "H2–Ta(s)": [1.95], "H3–Ta(s)": [1.91]}, "own_bonds_Å": {"Ta1–H2": 1.93, "Ta1–H3": 1.88, "Ta1–H4": 1.82}, "bader_charge_e": 0.2, "bader_charges_e": {"Ta1": 1.68, "H2": -0.46, "H3": -0.51, "H4": -0.51}, "work_function_eV": {"clean": 4.28, "with_it": 4.77}, "d_band_centre_of_the_bonded_atoms_when_clean_eV": 0.95, "largest_move_of_a_slab_atom_Å": 0.19, "wavenumbers_cm-1": "95 143 174 344 437 510 629 1225 1273 1399 1544 1713", "poses_and_their_eV_above_it_on_the_structures_mesh": [["Ta to 2 N and 4 Ta; H to 1 Ta (×2)", 0.0], ["Ta to 2 N and 4 Ta; H to 2 Ta; H to 1 Ta", 0.22]], "structure_Å": "Ta1 0.00 0.00 1.01; H2 0.24 1.91 1.03; H3 1.86 0.15 1.28; H4 -0.25 0.47 2.75; Ta(s) -1.60 0.11 -1.29; Ta(s) 0.35 2.67 -0.76; Ta(s) 0.38 -2.53 -0.86; N(s) 0.47 0.62 -0.92; Ta(s) 2.54 0.02 -0.49; N(s) -1.13 -1.46 0.16"}, "run_times": ["a search for a fragment's poses with the learned potential PET-MAD (100 atoms): 160 s on 16 vCPUs (AMD EPYC).", "relaxations with a learned potential, and not DFT (100 atoms): 17 s on one shared H100.", "rev-vdW-DF2 relaxation of a slab, 4 runs (96 to 100 atoms): 72 to 739 s each on 16 vCPUs (AMD EPYC, Intel Xeon).", "rev-vdW-DF2 single point on a slab, with a search for lower electronic states, 3 runs (96 to 100 atoms): 51 to 1,028 s each on 16 vCPUs (AMD EPYC, Intel Xeon).", "r²SCAN+rVV10 single point on a slab, with a search for lower electronic states, 2 runs (96 to 100 atoms): 240 to 514 s each on 16 vCPUs (AMD EPYC, Intel Xeon).", "optB88-vdW single point on a slab, with a search for lower electronic states, 2 runs (96 to 100 atoms): 78 to 133 s each on 16 vCPUs (AMD EPYC, Intel Xeon).", "RPBE single point on a slab, with a search for lower electronic states, 2 runs (96 to 100 atoms): 109 to 153 s each on 16 vCPUs (AMD EPYC, Intel Xeon).", "rev-vdW-DF2 force constants of an adsorbate by finite differences in the DFT code (100 atoms): 1,519 s on 16 vCPUs (Intel Xeon)."]}